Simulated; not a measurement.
{"formula": "LaAu2Al2", "space_group": "P4/nmm", "property": "plasma frequency and Fermi velocity", "method": {"name": "r²SCAN", "program": "The DFT code and BoltzTraP2 26.3.1", "known_error": "In our tests on 28 metals, its plasma frequencies missed the measured ones by 13% in the median and were mostly too high, most of all in the magnets Fe and FeSn, at 1.7 and 2.6 times the measured."}, "notes": ["BoltzTraP2 interpolated the bands from 1560 irreducible k-points. The sums over the Fermi surface are at 300 K, without spin–orbit coupling. The plasma frequency is Drude's, unscreened. All electrons are taken to have one mean free path λ, which isn't calculated. Correlations that make electrons heavier are left out."], "structure": {"origin_choice": 2, "cell": {"a": 4.457, "c": 10.473}, "sites": [["La", "2c", 0.25, 0.25, 0.2496], ["Au", "2a", 0.75, 0.25, 0], ["Au", "2c", 0.25, 0.25, 0.629], ["Al", "2b", 0.75, 0.25, 0.5], ["Al", "2c", 0.25, 0.25, 0.8714]], "relaxed_in": "r²SCAN", "starting_structure": "a calculated one, made by putting other elements into a structure from the Materials Project or the Crystallography Open Database and relaxing it with the learned potential PET-OMat"}, "values": {"plasma_frequency_eV": 4.87, "rms_fermi_velocity_1e5_m_per_s": 5.93, "resistivity_times_mean_free_path_1e-16_ohm_m2": 13.1, "lowest_plasma_frequency_eV": 3.65, "highest_plasma_frequency_eV": 5.38, "resistivity_times_mean_free_path_along_best_axis_1e-16_ohm_m2": 11.0, "resistivity_times_mean_free_path_along_worst_axis_1e-16_ohm_m2": 21.5}, "ground_state": {"method": "r²SCAN", "program": "dft", "energy_above_hull_meV_per_atom": 0, "magnetic_order": "none"}, "notes_on_the_results": {"notes": ["The plasma frequency is 5.38 eV in the ab plane and 3.65 along c, with a root mean square of 4.87. On their own k-mesh, these sums have 0.54 states per eV and atom at the Fermi level.", "The resistivity times λ is 11.0 × 10⁻¹⁶ Ω m² in the ab plane and 21.5 along c, with a harmonic mean of 13.1."]}, "run_times": {"this_property": ["r²SCAN single point with band energies (10 atoms, 256 k-points, bands at 50 k-points): 23 s on 4 vCPUs (AMD EPYC).", "r²SCAN single point with band energies, 9 runs (10 atoms, 256 k-points): from 10 s (bands at 105 k-points) to 26 s (bands at 780 k-points) on 16 vCPUs (AMD EPYC), summing to 2.8 min.", "BoltzTraP2, band interpolation and Boltzmann transport, 5 runs (10 atoms): from 5 s (8 bands, 50 irreducible k-points) to 19 s (7 bands, 1,560 irreducible k-points) on 4 vCPUs (AMD EPYC), summing to 47 s.", "Together these used 50 vCPU-minutes."]}}